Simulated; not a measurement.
{"formula": "HfRuAl3", "space_group": "Pm-3m", "property": "electric field gradients and quadrupole couplings", "method": {"name": "r²SCAN", "program": "dft", "known_error": "In our tests on 74 crystals, 83 quadrupole couplings of various elements lay typically 10% from the measured ones, and within 25% four times in five, though small ones can be far off."}, "notes": ["The gradients are for atoms at rest. Vzz is the tensor's principal value of largest size. A coupling is the size of eQVzz/h, for the isotope's tabulated quadrupole moment Q (Stone, IAEA, INDC(NDS)-0833, 2021). A site's number counts its element's sites in the structure's order.", "Spin–orbit coupling is left out, which can move the gradients at and beside Hf. In our tests it moved some heavy elements' by next to nothing, and Bi's in Bi₂Se₃ by over half."], "caution": "Some of these results are doubtful; see the notes after them.", "values": {"sites": {"Hf": {"Vzz_1e21_V_per_m2": 28.8, "asymmetry": 0.0, "isotope": "177Hf", "quadrupole_coupling_size_MHz": 2348, "highest_NQR_line_MHz": 503}, "Ru": {"Vzz_1e21_V_per_m2": 2.79, "asymmetry": 0.0, "isotope": "101Ru", "quadrupole_coupling_size_MHz": 31.1, "highest_NQR_line_MHz": 9.32}, "Al1": {"Vzz_1e21_V_per_m2": 0.0}, "Al2": {"Vzz_1e21_V_per_m2": 3.57, "asymmetry": 0.0, "Vzz_axis": "along ⟨111⟩", "isotope": "27Al", "quadrupole_coupling_size_MHz": 12.6, "highest_NQR_line_MHz": 3.79}}}, "structure": {"cell": {"a": 6.224}, "sites": [["Hf", "3c", 0, 0.5, 0.5], ["Ru", "3d", 0.5, 0, 0], ["Al", "1b", 0.5, 0.5, 0.5], ["Al", "8g", 0.2135, 0.2135, 0.2135]], "relaxed_in": "r²SCAN", "starting_structure": "a calculated one from the Alexandria database"}, "ground_state": {"method": "r²SCAN", "program": "dft", "energy_above_hull_meV_per_atom": 98, "magnetic_order": "none"}, "notes_on_the_results": {"notes": ["By Löwdin's projections, Al2's p orbital along the axis of Vzz holds 0.64 electrons, and the two across it 0.80 each on average. These counts move charge from anions to cations, so they compare only between sites with like neighbours, and to about 0.03 electron. In our tests an imbalance of under 0.2 electron followed the gradient poorly.", "At Hf and Ru, a coarser mesh of k-points may change the gradient by up to a quarter, or by 0.04 × 10²¹ V/m² where it is small."]}, "run_times": {"this_property": ["r²SCAN single point with electric field gradients, 2 runs (15 atoms): 28 s (500 k-points) and 39 s (864 k-points) on 4 vCPUs (Intel Xeon).", "r²SCAN single point (15 atoms, 500 k-points): 39 s on 4 vCPUs (Intel Xeon).", "Together these used 7.1 vCPU-minutes."]}}